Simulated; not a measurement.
{"material": "amorphous Si₃₁Te₆₉", "family": "selector and phase-change alloys", "design": {"base": "Te", "second": "Si", "second_percent": 31, "third": null, "third_percent": 0, "fourth": null, "fourth_percent": 0}, "nominal_atomic_percent": {"Si": 31.0, "Te": 69.0}, "method": "One cell of this glass, which learned potentials quenched from the melt and DFT then relaxed. One cell's values scatter about the glass's. The melts were cooled under a load, which was chosen to bring six trial glasses near their measured densities. So fast a quench leaves more disorder than a real glass has, and the composition may really crystallise or unmix. VASP then calculated the cells in r²SCAN+rVV10 at one k-point, without spin. A cell counts as relaxed if no force is over 0.15 eV/Å. A learned potential proposes how the ions follow a strain or a field, and directions in which it slides are pinned. That can leave one cell's modulus a fifth too high. The moduli are Voigt's averages, an upper bound. Neighbours are counted within 0.4 Å of the sum of their covalent radii but not across four-membered rings, and their means are over the atoms. The mean bond length averages each kind of bond's median. The formation energy is from the elements' crystals and molecules, whose runs had their own cutoff and k-meshes, with no correction. The electrons' responses are plain r²SCAN's. The spectrum is of independent electrons on a finer mesh, with the empty bands raised by HSE06's shift. Tauc's line is fitted where α is 100,000 to 400,000 per cm. The index is at 1550 nm, from that spectrum alone. The index leaves out the defects' absorption, below the Tauc gap or under 0.25 eV in r²SCAN. A nearly gapless cell's index can be a fifth from the others'.", "check_against_measurements": {"summary": "Against measurements on chalcogenide films and glasses, this method's mean error, and its root-mean-square error in a change, were: density 3% low and 4% (32 cases, and 1 with no value); Young's modulus 14% low and 20% (32 cases); index 7% high and 11% (18 cases); dielectric constant κ 4% high and 24% (8 cases, and 2 with no value); Tauc gap 22% low and 29% (27 cases). Over amorphous materials of all sorts, they were 1% high and 2% for 50 bond lengths, and 1% high and 13% for 53 coordination numbers. Between like materials the Tauc gap did no better than predicting no change. There were too few cases to judge dielectric constant κ. No formation energy or thermal conductivity was compared.", "properties": {"density": {"bar": "met", "least_change_taken_as_resolved": "10%"}, "Young's modulus": {"bar": "missed, with an error in a change of 20%, against a bar of 13% and 44% for predicting no change", "least_change_taken_as_resolved": "22%"}, "refractive index": {"bar": "missed, with an error in a change of 11%, against a bar of 3.5% and 22% for predicting no change", "least_change_taken_as_resolved": "13%"}, "mean bond length": {"bar": "missed, with an error in a change of 2.7% among films, against a bar of 2% and 22% for predicting no change", "least_change_taken_as_resolved": "4%"}, "mean coordination number": {"bar": "missed, with an error in a change of 13% (15% among films), against a bar of 10% and 69% for predicting no change", "least_change_taken_as_resolved": "17%"}}, "failed": {"Tauc gap, between like materials": "an error in a change of 29%, against a bar of 9% and 24% for predicting no change"}}, "atoms_in_the_cell": {"Si": 31, "Te": 69}, "density_g_per_cm3": 4.418, "youngs_modulus_gpa": 15.623, "mean_coordination": 2.66, "mean_bond_length_angstrom": 2.555, "formation_energy_ev_per_atom": 0.011, "static_dielectric_constant": 10.022, "refractive_index": 2.908, "tauc_gap_ev": 1.293, "bulk_modulus_gpa": 12.169, "shear_modulus_gpa": 6.074, "electronic_dielectric_constant": 7.923, "hse06_gap_between_levels_at_gamma_ev": 1.294, "failures": [], "structure_from_the_learned_potential": {"cubic_cell_side_angstrom": 15.244, "positions_angstrom": {"Si": [[1.808, 15.224, 13.109], [12.313, 7.86, 10.13], [7.698, 1.755, 8.326], [15.191, 3.991, 5.176], [3.599, 6.737, 11.547], [14.264, 2.848, 13.887], [10.582, 13.883, 3.802], [12.399, 6.61, 5.421], [5.888, 0.297, 5.766], [6.775, 8.843, 11.391], [13.382, 6.297, 7.569], [6.978, 14.201, 2.478], [14.042, 1.994, 5.713], [13.251, 13.575, 5.287], [2.944, 5.987, 3.344], [1.12, 5.041, 12.774], [10.159, 10.184, 12.112], [4.115, 13.298, 15.066], [10.918, 8.507, 13.52], [2.053, 10.511, 2.079], [7.139, 14.725, 8.887], [10.958, 1.149, 13.822], [6.084, 8.631, 6.299], [10.494, 0.521, 2.338], [9.486, 6.911, 1.275], [9.599, 8.277, 4.856], [3.024, 14.368, 9.761], [2.793, 9.729, 5.373], [1.765, 12.861, 12.743], [9.923, 0.588, 10.865], [4.698, 8.878, 8.233]], "Te": [[15.082, 11.79, 13.92], [2.176, 7.3, 5.327], [7.663, 2.089, 5.799], [13.999, 5.652, 3.702], [11.8, 2.685, 2.78], [1.284, 7.509, 12.269], [2.494, 6.937, 0.911], [6.099, 3.321, 9.544], [10.001, 5.796, 5.252], [1.636, 12.311, 10.315], [14.872, 0.415, 14.377], [6.251, 6.207, 5.875], [10.077, 2.199, 8.954], [12.271, 0.485, 11.762], [11.703, 9.756, 0.3], [8.068, 1.164, 1.972], [4.208, 9.136, 2.201], [8.552, 12.473, 3.396], [3.896, 0.496, 14.456], [11.988, 7.179, 1.397], [3.92, 11.673, 13.209], [2.048, 12.949, 1.256], [11.406, 14.608, 0.31], [5.153, 10.487, 4.719], [8.659, 4.581, 1.89], [11.878, 3.354, 14.657], [1.783, 1.062, 10.836], [8.354, 8.69, 2.691], [6.404, 12.676, 0.574], [1.175, 11.285, 4.342], [12.528, 12.361, 3.185], [10.796, 9.881, 9.705], [12.889, 7.335, 12.534], [8.283, 7.206, 10.135], [11.023, 14.191, 6.251], [2.562, 10.163, 7.791], [5.227, 7.867, 13.092], [8.921, 7.056, 14.066], [11.505, 5.689, 9.126], [2.6, 14.434, 7.299], [14.747, 0.111, 4.243], [14.497, 12.412, 7.166], [4.114, 1.481, 7.096], [5.403, 14.388, 10.694], [13.559, 14.38, 8.847], [14.304, 8.371, 8.675], [4.358, 4.21, 0.689], [11.615, 2.638, 5.56], [11.991, 9.09, 5.141], [6.916, 4.354, 14.967], [11.34, 12.214, 12.969], [5.805, 10.494, 9.776], [3.413, 4.27, 12.042], [0.23, 4.838, 7.565], [4.174, 6.567, 9.09], [2.092, 3.631, 3.882], [7.715, 4.74, 11.268], [8.392, 9.612, 6.651], [8.602, 1.294, 12.927], [7.827, 10.7, 12.781], [0.479, 4.472, 15.166], [5.414, 5.531, 3.181], [0.401, 8.884, 1.132], [4.813, 14.875, 3.597], [14.565, 3.739, 11.55], [14.542, 1.69, 8.179], [6.752, 13.419, 6.796], [13.598, 11.537, 11.559], [9.147, 13.623, 9.96]]}}, "structure_relaxed_by_dft": {"cubic_cell_side_angstrom": 15.378, "positions_angstrom": {"Si": [[1.859, 0.006, 13.27], [12.371, 7.845, 10.236], [7.789, 1.731, 8.385], [15.309, 4.06, 5.178], [3.622, 6.876, 11.573], [14.398, 2.908, 13.967], [10.709, 14.03, 3.862], [12.493, 6.674, 5.457], [5.965, 0.289, 5.821], [6.921, 8.86, 11.479], [13.516, 6.379, 7.587], [7.089, 14.317, 2.483], [14.182, 2.072, 5.769], [13.426, 13.755, 5.337], [2.894, 6.072, 3.377], [1.111, 5.139, 12.763], [10.255, 10.195, 12.282], [4.126, 13.423, 15.248], [10.991, 8.497, 13.686], [2.012, 10.64, 2.133], [7.218, 14.843, 8.969], [11.143, 1.008, 13.992], [6.127, 8.74, 6.315], [10.635, 0.478, 2.336], [9.49, 6.93, 1.334], [9.644, 8.321, 4.875], [3.154, 14.552, 9.915], [2.825, 9.883, 5.431], [1.768, 13.013, 12.871], [10.043, 0.48, 11.0], [4.789, 9.043, 8.278]], "Te": [[15.241, 11.796, 13.956], [2.079, 7.48, 5.316], [7.86, 1.947, 5.833], [14.067, 5.689, 3.715], [11.916, 2.664, 2.778], [1.298, 7.618, 12.29], [2.497, 7.044, 0.927], [6.122, 3.34, 9.477], [10.09, 5.847, 5.285], [1.708, 12.517, 10.414], [15.037, 0.501, 14.491], [6.201, 6.28, 5.927], [10.131, 2.195, 9.162], [12.417, 0.368, 11.892], [11.815, 9.732, 0.332], [8.22, 1.088, 1.832], [4.148, 9.216, 2.169], [8.635, 12.656, 3.547], [3.914, 0.507, 14.699], [12.002, 7.18, 1.457], [3.974, 11.884, 13.308], [1.957, 13.033, 1.138], [11.646, 14.634, 0.376], [5.188, 10.54, 4.713], [8.63, 4.625, 1.984], [11.998, 3.283, 14.755], [1.852, 1.082, 11.002], [8.407, 8.771, 2.715], [6.381, 12.714, 0.687], [1.392, 11.625, 4.404], [12.662, 12.501, 3.26], [10.75, 9.782, 9.854], [12.873, 7.232, 12.629], [8.463, 7.115, 10.367], [11.2, 14.412, 6.306], [2.664, 10.36, 7.867], [5.257, 7.976, 13.127], [8.987, 7.032, 14.246], [11.667, 5.673, 9.143], [2.614, 14.694, 7.465], [14.951, 0.173, 4.34], [14.674, 12.625, 7.238], [4.157, 1.549, 7.055], [5.537, 14.518, 10.835], [13.625, 14.632, 8.81], [14.372, 8.433, 8.813], [4.301, 4.387, 0.636], [11.755, 2.706, 5.564], [12.035, 9.149, 5.186], [6.91, 4.41, 15.162], [11.44, 12.287, 12.987], [6.001, 10.556, 9.86], [3.422, 4.399, 12.018], [0.258, 4.973, 7.543], [4.278, 6.716, 9.126], [2.076, 3.698, 3.901], [7.601, 4.672, 11.391], [8.464, 9.614, 6.716], [8.766, 1.052, 13.129], [7.909, 10.713, 12.931], [0.412, 4.644, 15.176], [5.399, 5.657, 3.263], [0.314, 8.993, 1.376], [4.949, 15.06, 3.609], [14.694, 3.752, 11.603], [14.67, 1.82, 8.243], [6.635, 13.51, 6.936], [13.71, 11.538, 11.62], [9.235, 13.695, 9.979]]}}, "run_times": ["melt and quench on a learned NEP in LAMMPS, and an anneal on PET-MAD-S 1.6, 6 runs (100 atoms): 1,077 to 1,405 s each on 4 vCPUs (AMD EPYC).", "r²SCAN+rVV10 relaxation in VASP, 6 runs (100 atoms): 522 to 2,433 s each on 16 vCPUs (AMD EPYC, Intel Xeon).", "r²SCAN response to a field in VASP, 4 runs (100 atoms): 2,387 to 3,857 s each on 16 vCPUs (AMD EPYC).", "r²SCAN+rVV10 force constants in VASP, 4 runs (100 atoms): 604 to 916 s each on 16 vCPUs (AMD EPYC, Intel Xeon).", "r²SCAN+rVV10 elastic constants in VASP, 6 runs (100 atoms): 833 to 2,033 s each on 16 vCPUs (AMD EPYC, Intel Xeon).", "HSE06 levels in VASP, 4 runs (100 atoms): 174 to 282 s each on 16 vCPUs (AMD EPYC, Intel Xeon).", "r²SCAN optical spectrum in VASP, 4 runs (100 atoms): 608 to 841 s each on 16 vCPUs (AMD EPYC)."]}